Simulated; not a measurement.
{"material": "Si₀.₇₁₈₇₅Ge₀.₂₈₁₂₅/Si on Si₀.₂₅Ge₀.₇₅(110)", "family": "junctions of silicon, germanium and tin", "design": {"substrate": "Si0.25Ge0.75", "face": "110", "first": "Si0.71875Ge0.28125", "second": "Si"}, "junction": "Si₀.₇₁₈₇₅Ge₀.₂₈₁₂₅/Si on Si₀.₂₅Ge₀.₇₅(110)", "substrate": "Si0.25Ge0.75", "face": "110", "method": "VASP. Each layer is strained to the substrate's lattice and relaxed in r²SCAN+rVV10. Its band edges are HSE06's, plus the shift that spin–orbit coupling gives the valence edge in r²SCAN. A superlattice of the two, relaxed in r²SCAN, lines them up. An alloy's conduction edge is the centre of its lowest unfolded valley. Its valence edge comes from the centre of its cell's three top levels, split again by the standard three-band formula, with its parents' calculated splitting under this strain and the cell's own strength of spin–orbit coupling.", "check_against_measurements": {"summary": "Against 19 measured junctions on (001), the barrier for holes missed by 0.10 eV on average, which passed narrowly. Most were measured by only one laboratory each, 17 have pure silicon as one side, and only three differ in tin, by up to 10%. The four barriers for electrons all join silicon to alloys with at most 35% germanium, so those in germanium-rich or tin alloys are unchecked, as are junctions of germanium with its tin alloys, the (110) face and the gaps.", "properties": {"barrier for holes": {"bar": "met", "least_change_taken_as_resolved": "0.2 eV"}, "barrier for electrons": {"bar": "missed, with only four measured junctions against the six needed, though those were 0.05 eV off on average", "least_change_taken_as_resolved": "0.2 eV"}}}, "limits": "The atoms are at rest and the interfaces abrupt. Each layer is taken as coherent and uniform, whether or not it could be grown so. This method's gaps are mostly too small, by up to about 0.3 eV in cubic III–V compounds, 0.5 in cubic II–VI ones and 0.9 in ZnO, so it can close a narrow gap that is really open. Against the centre of the top levels in cells of 256 atoms, in r²SCAN without spin–orbit coupling, an alloy's valence edge was mostly within 0.04 eV, but up to 0.12 too low in alloys of very unlike anions, whose highest, partly localised level lay up to 0.18 above it. The small cell also mixes the valleys, so the conduction edge can lie 0.3 eV above the cell's lowest level, and is then uncertain by about 0.1.", "definition": "A barrier is the step in energy that a carrier meets in passing from the first layer into the second, as the mean of the superlattice's two interfaces. For electrons it is the second layer's conduction edge less the first's, and for holes the first layer's valence edge less the second's.", "barriers_eV": {"HSE06": {"electrons": -0.161, "holes": 0.137}, "HSE06 with spin–orbit coupling": {"electrons": -0.161, "holes": 0.147}}, "alignment_as_calculated": "of type II, with electrons in the second layer and holes in the first, whose edges lie 0.76 eV apart, though its smaller barrier is near enough to zero for the method's error to change the type", "first_layer": {"material": "Si0.71875Ge0.28125", "cell": "one special quasirandom structure of 32 atoms", "unstrained_a_by_Vegards_law_A": 5.493, "mean_strain_in_plane_percent": 1.88, "strain_along_growth_axis_percent": -0.93, "mean_tensile_stress_in_plane_GPa": 4.0, "mean_bond_lengths_A": {"Ge–Ge": 2.446, "Si–Ge": 2.421, "Si–Si": 2.379}, "band_gap_eV": {"HSE06": 0.934, "HSE06 with spin–orbit coupling": 0.923}, "HSE06_valleys_above_conduction_edge_eV": {"Δ": [0.0, 0.0, 0.05], "X": [0.12, 0.12, 0.05], "L": [0.44, 0.43, 0.72, 0.73], "Γ": [1.63]}, "splitting_of_top_two_valence_bands_from_its_parents_under_this_strain_eV": 0.202, "small_cells_own_highest_level_above_the_valence_edge_eV": 0.013, "structure_before_relaxing": {"cell_A": [[7.914, 0.0, 0.0], [0.0, 11.192, 0.0], [0.0, 0.0, 7.682]], "symbols": ["Si", "Si", "Si", "Si", "Ge", "Si", "Si", "Si", "Ge", "Si", "Si", "Ge", "Ge", "Ge", "Ge", "Si", "Si", "Si", "Si", "Si", "Si", "Si", "Ge", "Si", "Si", "Ge", "Si", "Si", "Si", "Si", "Ge", "Si"], "positions_A": [[0.0, 0.0, 0.96], [0.0, 1.399, 2.881], [1.978, 2.798, 2.881], [1.978, 4.197, 0.96], [0.0, 0.0, 4.801], [0.0, 1.399, 6.722], [1.978, 2.798, 6.722], [1.978, 4.197, 4.801], [0.0, 5.596, 0.96], [0.0, 6.995, 2.881], [1.978, 8.394, 2.881], [1.978, 9.793, 0.96], [0.0, 5.596, 4.801], [0.0, 6.995, 6.722], [1.978, 8.394, 6.722], [1.978, 9.793, 4.801], [3.957, 0.0, 0.96], [3.957, 1.399, 2.881], [5.935, 2.798, 2.881], [5.935, 4.197, 0.96], [3.957, 0.0, 4.801], [3.957, 1.399, 6.722], [5.935, 2.798, 6.722], [5.935, 4.197, 4.801], [3.957, 5.596, 0.96], [3.957, 6.995, 2.881], [5.935, 8.394, 2.881], [5.935, 9.793, 0.96], [3.957, 5.596, 4.801], [3.957, 6.995, 6.722], [5.935, 8.394, 6.722], [5.935, 9.793, 4.801]]}, "structure_after_relaxing": {"cell_A": [[7.914, 0.0, 0.0], [0.0, 11.192, 0.0], [0.0, 0.0, 7.696]], "symbols": ["Si", "Si", "Si", "Si", "Ge", "Si", "Si", "Si", "Ge", "Si", "Si", "Ge", "Ge", "Ge", "Ge", "Si", "Si", "Si", "Si", "Si", "Si", "Si", "Ge", "Si", "Si", "Ge", "Si", "Si", "Si", "Si", "Ge", "Si"], "positions_A": [[-0.022, 0.027, 0.969], [-0.004, 1.445, 2.866], [1.994, 2.779, 2.882], [2.008, 4.174, 0.966], [0.004, -0.0, 4.802], [0.02, 1.413, 6.753], [1.986, 2.777, 6.738], [2.005, 4.168, 4.805], [0.003, 5.561, 1.001], [0.001, 7.046, 2.891], [1.964, 8.391, 2.906], [1.982, 9.837, 0.993], [-0.0, 5.554, 4.772], [-0.004, 6.999, 6.731], [2.017, 8.388, 6.712], [2.008, 9.809, 4.78], [3.978, 0.023, 0.977], [3.961, 1.414, 2.888], [5.92, 2.786, 2.886], [5.906, 4.195, 0.99], [3.954, -0.0, 4.793], [3.936, 1.379, 6.73], [5.927, 2.783, 6.734], [5.91, 4.19, 4.782], [3.954, 5.561, 0.951], [3.957, 7.002, 2.886], [5.95, 8.414, 2.883], [5.931, 9.84, 0.987], [3.958, 5.556, 4.822], [3.961, 6.948, 6.735], [5.896, 8.41, 6.738], [5.907, 9.817, 4.785]]}}, "second_layer": {"material": "Si", "cell": "four atoms", "unstrained_a_by_Vegards_law_A": 5.432, "mean_strain_in_plane_percent": 3.02, "strain_along_growth_axis_percent": -1.27, "mean_tensile_stress_in_plane_GPa": 6.3, "mean_bond_lengths_A": {"Si–Si": 2.39}, "band_gap_eV": {"HSE06": 0.91, "HSE06 with spin–orbit coupling": 0.909}, "HSE06_valleys_above_conduction_edge_eV": {"Δ": [-0.0, -0.0, 0.07], "X": [0.16, 0.16, 0.03], "L": [0.67, 0.67, 1.06, 1.06], "Γ": [1.86]}, "r2SCAN_splitting_of_top_two_valence_bands_eV": 0.353, "structure_before_relaxing": {"cell_A": [[3.957, 0.0, 0.0], [0.0, 5.596, 0.0], [0.0, 0.0, 3.773]], "symbols": ["Si", "Si", "Si", "Si"], "positions_A": [[0.0, 0.0, 0.943], [0.0, 1.399, 2.83], [1.978, 2.798, 2.83], [1.978, 4.197, 0.943]]}, "structure_after_relaxing": {"cell_A": [[3.957, 0.0, 0.0], [0.0, 5.596, 0.0], [0.0, 0.0, 3.792]], "symbols": ["Si", "Si", "Si", "Si"], "positions_A": [[0.0, -0.013, 0.948], [-0.0, 1.412, 2.844], [1.978, 2.785, 2.844], [1.978, 4.21, 0.948]]}}, "superlattice_before_relaxing": {"cell_A": [[7.914, 0.0, 0.0], [0.0, 11.192, 0.0], [0.0, 0.0, 30.561]], "symbols": ["Si", "Si", "Si", "Si", "Ge", "Si", "Si", "Si", "Ge", "Si", "Si", "Ge", "Ge", "Ge", "Ge", "Si", "Si", "Si", "Si", "Si", "Si", "Si", "Ge", "Si", "Si", "Ge", "Si", "Si", "Si", "Si", "Ge", "Si", "Si", "Si", "Si", "Si", "Ge", "Si", "Si", "Si", "Ge", "Si", "Si", "Ge", "Ge", "Ge", "Ge", "Si", "Si", "Si", "Si", "Si", "Si", "Si", "Ge", "Si", "Si", "Ge", "Si", "Si", "Si", "Si", "Ge", "Si", "Si", "Si", "Si", "Si", "Si", "Si", "Si", "Si", "Si", "Si", "Si", "Si", "Si", "Si", "Si", "Si", "Si", "Si", "Si", "Si", "Si", "Si", "Si", "Si", "Si", "Si", "Si", "Si", "Si", "Si", "Si", "Si", "Si", "Si", "Si", "Si", "Si", "Si", "Si", "Si", "Si", "Si", "Si", "Si", "Si", "Si", "Si", "Si", "Si", "Si", "Si", "Si", "Si", "Si", "Si", "Si", "Si", "Si", "Si", "Si", "Si", "Si", "Si", "Si"], "positions_A": [[7.892, 0.027, 0.969], [7.91, 1.445, 2.866], [1.994, 2.779, 2.882], [2.008, 4.174, 0.966], [0.004, 11.192, 4.802], [0.02, 1.413, 6.753], [1.986, 2.777, 6.738], [2.005, 4.168, 4.805], [0.003, 5.561, 1.001], [0.001, 7.046, 2.891], [1.964, 8.391, 2.906], [1.982, 9.837, 0.993], [7.914, 5.554, 4.772], [7.91, 6.999, 6.731], [2.017, 8.388, 6.712], [2.008, 9.809, 4.78], [3.978, 0.023, 0.977], [3.961, 1.414, 2.888], [5.92, 2.786, 2.886], [5.906, 4.195, 0.99], [3.954, 11.192, 4.793], [3.936, 1.379, 6.73], [5.927, 2.783, 6.734], [5.91, 4.19, 4.782], [3.954, 5.561, 0.951], [3.957, 7.002, 2.886], [5.95, 8.414, 2.883], [5.931, 9.84, 0.987], [3.958, 5.556, 4.822], [3.961, 6.948, 6.735], [5.896, 8.41, 6.738], [5.907, 9.817, 4.785], [7.892, 0.027, 8.665], [7.91, 1.445, 10.561], [1.994, 2.779, 10.578], [2.008, 4.174, 8.662], [0.004, 11.192, 12.497], [0.02, 1.413, 14.449], [1.986, 2.777, 14.434], [2.005, 4.168, 12.501], [0.003, 5.561, 8.697], [0.001, 7.046, 10.587], [1.964, 8.391, 10.602], [1.982, 9.837, 8.689], [7.914, 5.554, 12.468], [7.91, 6.999, 14.427], [2.017, 8.388, 14.408], [2.008, 9.809, 12.476], [3.978, 0.023, 8.673], [3.961, 1.414, 10.584], [5.92, 2.786, 10.582], [5.906, 4.195, 8.686], [3.954, 11.192, 12.489], [3.936, 1.379, 14.426], [5.927, 2.783, 14.43], [5.91, 4.19, 12.478], [3.954, 5.561, 8.647], [3.957, 7.002, 10.582], [5.95, 8.414, 10.579], [5.931, 9.84, 8.683], [3.958, 5.556, 12.518], [3.961, 6.948, 14.431], [5.896, 8.41, 14.434], [5.907, 9.817, 12.481], [0.0, 11.179, 16.34], [0.0, 1.412, 18.236], [1.978, 2.785, 18.236], [1.978, 4.21, 16.34], [0.0, 11.179, 20.132], [0.0, 1.412, 22.029], [1.978, 2.785, 22.029], [1.978, 4.21, 20.132], [0.0, 11.179, 23.925], [0.0, 1.412, 25.821], [1.978, 2.785, 25.821], [1.978, 4.21, 23.925], [0.0, 11.179, 27.717], [0.0, 1.412, 29.613], [1.978, 2.785, 29.613], [1.978, 4.21, 27.717], [0.0, 5.583, 16.34], [0.0, 7.008, 18.236], [1.978, 8.381, 18.236], [1.978, 9.806, 16.34], [0.0, 5.583, 20.132], [0.0, 7.008, 22.029], [1.978, 8.381, 22.029], [1.978, 9.806, 20.132], [0.0, 5.583, 23.925], [0.0, 7.008, 25.821], [1.978, 8.381, 25.821], [1.978, 9.806, 23.925], [0.0, 5.583, 27.717], [0.0, 7.008, 29.613], [1.978, 8.381, 29.613], [1.978, 9.806, 27.717], [3.957, 11.179, 16.34], [3.957, 1.412, 18.236], [5.935, 2.785, 18.236], [5.935, 4.21, 16.34], [3.957, 11.179, 20.132], [3.957, 1.412, 22.029], [5.935, 2.785, 22.029], [5.935, 4.21, 20.132], [3.957, 11.179, 23.925], [3.957, 1.412, 25.821], [5.935, 2.785, 25.821], [5.935, 4.21, 23.925], [3.957, 11.179, 27.717], [3.957, 1.412, 29.613], [5.935, 2.785, 29.613], [5.935, 4.21, 27.717], [3.957, 5.583, 16.34], [3.957, 7.008, 18.236], [5.935, 8.381, 18.236], [5.935, 9.806, 16.34], [3.957, 5.583, 20.132], [3.957, 7.008, 22.029], [5.935, 8.381, 22.029], [5.935, 9.806, 20.132], [3.957, 5.583, 23.925], [3.957, 7.008, 25.821], [5.935, 8.381, 25.821], [5.935, 9.806, 23.925], [3.957, 5.583, 27.717], [3.957, 7.008, 29.613], [5.935, 8.381, 29.613], [5.935, 9.806, 27.717]]}, "superlattice_after_relaxing": {"cell_A": [[7.914, 0.0, 0.0], [0.0, 11.192, 0.0], [0.0, 0.0, 30.561]], "symbols": ["Si", "Si", "Si", "Si", "Ge", "Si", "Si", "Si", "Ge", "Si", "Si", "Ge", "Ge", "Ge", "Ge", "Si", "Si", "Si", "Si", "Si", "Si", "Si", "Ge", "Si", "Si", "Ge", "Si", "Si", "Si", "Si", "Ge", "Si", "Si", "Si", "Si", "Si", "Ge", "Si", "Si", "Si", "Ge", "Si", "Si", "Ge", "Ge", "Ge", "Ge", "Si", "Si", "Si", "Si", "Si", "Si", "Si", "Ge", "Si", "Si", "Ge", "Si", "Si", "Si", "Si", "Ge", "Si", "Si", "Si", "Si", "Si", "Si", "Si", "Si", "Si", "Si", "Si", "Si", "Si", "Si", "Si", "Si", "Si", "Si", "Si", "Si", "Si", "Si", "Si", "Si", "Si", "Si", "Si", "Si", "Si", "Si", "Si", "Si", "Si", "Si", "Si", "Si", "Si", "Si", "Si", "Si", "Si", "Si", "Si", "Si", "Si", "Si", "Si", "Si", "Si", "Si", "Si", "Si", "Si", "Si", "Si", "Si", "Si", "Si", "Si", "Si", "Si", "Si", "Si", "Si", "Si"], "positions_A": [[7.887, 0.023, 0.963], [7.91, 1.442, 2.858], [1.993, 2.78, 2.875], [2.003, 4.19, 0.969], [0.005, 11.193, 4.796], [0.021, 1.411, 6.749], [1.986, 2.773, 6.735], [2.006, 4.16, 4.803], [0.0, 5.591, 0.957], [-0.001, 7.045, 2.878], [1.965, 8.391, 2.893], [1.974, 9.819, 0.958], [7.914, 5.548, 4.758], [7.909, 6.995, 6.72], [2.018, 8.386, 6.705], [2.009, 9.81, 4.77], [3.983, 0.009, 0.966], [3.961, 1.406, 2.877], [5.92, 2.786, 2.869], [5.912, 4.19, 0.96], [3.954, 11.194, 4.788], [3.935, 1.377, 6.727], [5.928, 2.779, 6.726], [5.908, 4.184, 4.771], [3.958, 5.567, 0.94], [3.959, 6.996, 2.884], [5.95, 8.413, 2.88], [5.939, 9.815, 0.967], [3.957, 5.55, 4.818], [3.961, 6.944, 6.73], [5.895, 8.409, 6.729], [5.906, 9.819, 4.778], [7.891, 0.025, 8.659], [7.909, 1.444, 10.554], [1.994, 2.775, 10.569], [2.009, 4.171, 8.657], [0.004, 11.192, 12.49], [0.026, 1.405, 14.446], [1.984, 2.78, 14.422], [2.004, 4.163, 12.49], [0.004, 5.559, 8.693], [-0.001, 7.043, 10.588], [1.964, 8.388, 10.602], [1.981, 9.834, 8.686], [7.915, 5.553, 12.475], [7.914, 6.982, 14.456], [2.016, 8.4, 14.431], [2.006, 9.806, 12.479], [3.979, 0.02, 8.668], [3.96, 1.41, 10.578], [5.919, 2.785, 10.576], [5.905, 4.192, 8.679], [3.953, 11.189, 12.483], [3.93, 1.376, 14.42], [5.929, 2.777, 14.43], [5.909, 4.185, 12.476], [3.954, 5.557, 8.642], [3.957, 6.998, 10.579], [5.95, 8.413, 10.571], [5.932, 9.838, 8.676], [3.955, 5.552, 12.515], [3.957, 6.948, 14.427], [5.898, 8.4, 14.421], [5.909, 9.813, 12.473], [0.005, 11.184, 16.346], [0.0, 1.414, 18.243], [1.979, 2.784, 18.244], [1.984, 4.193, 16.338], [-0.0, 11.18, 20.138], [-0.0, 1.414, 22.033], [1.979, 2.788, 22.032], [1.978, 4.216, 20.136], [0.0, 11.183, 23.931], [0.001, 1.413, 25.829], [1.978, 2.789, 25.83], [1.978, 4.212, 23.931], [0.0, 11.181, 27.725], [-0.005, 1.421, 29.617], [1.981, 2.782, 29.626], [1.979, 4.213, 27.73], [0.003, 5.554, 16.382], [0.002, 7.008, 18.248], [1.978, 8.382, 18.248], [1.986, 9.824, 16.373], [-0.001, 5.589, 20.145], [0.0, 7.011, 22.038], [1.979, 8.384, 22.036], [1.978, 9.807, 20.142], [-0.0, 5.585, 23.929], [0.001, 7.01, 25.82], [1.979, 8.385, 25.821], [1.979, 9.81, 23.929], [-0.002, 5.585, 27.712], [-0.003, 7.026, 29.586], [1.981, 8.371, 29.592], [1.981, 9.809, 27.715], [3.952, 11.194, 16.352], [3.957, 1.42, 18.248], [5.935, 2.785, 18.253], [5.929, 4.214, 16.37], [3.957, 11.178, 20.137], [3.957, 1.413, 22.033], [5.935, 2.788, 22.036], [5.936, 4.215, 20.143], [3.957, 11.183, 23.931], [3.957, 1.416, 25.828], [5.936, 2.787, 25.827], [5.936, 4.211, 23.932], [3.957, 11.182, 27.723], [3.962, 1.414, 29.62], [5.934, 2.79, 29.613], [5.935, 4.215, 27.72], [3.954, 5.576, 16.351], [3.955, 7.013, 18.238], [5.936, 8.384, 18.238], [5.928, 9.831, 16.36], [3.958, 5.588, 20.135], [3.957, 7.01, 22.034], [5.935, 8.384, 22.037], [5.936, 9.805, 20.139], [3.957, 5.585, 23.929], [3.957, 7.011, 25.824], [5.936, 8.384, 25.828], [5.935, 9.809, 23.933], [3.959, 5.586, 27.719], [3.961, 7.006, 29.617], [5.934, 8.392, 29.624], [5.933, 9.81, 27.725]]}, "run_times": ["r²SCAN+rVV10 relaxation of a strained layer in VASP, 2 runs (4 to 32 atoms): 120 to 901 s each on 16 vCPUs (AMD EPYC, Intel Xeon).", "r²SCAN and HSE06 levels of a strained layer in VASP, 2 runs (4 to 32 atoms): 34 to 1,055 s each on 16 vCPUs (AMD EPYC, Intel Xeon).", "r²SCAN levels of a strained layer, without and with spin–orbit coupling, in VASP, 2 runs (4 to 32 atoms): 26 to 562 s each on 16 vCPUs (AMD EPYC).", "r²SCAN relaxation of the superlattice in VASP (128 atoms): 525 s on 60 vCPUs (Intel Xeon)."]}